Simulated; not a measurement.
{"series": "surface segregation, as the face changes (dopant: In; its sublattice: cation sites; crystal: GaN; cover: none; strain: strained by +3.0% in its plane)", "what_changes": "the face", "about": "These values are gathered from the members' own records, and the series may have further members that aren't given here. A pair of members is compared in the methods that have both. The methods disagree on it if two put it in opposite orders, each by more than any stated margin, and it's otherwise too close to tell if one is within that margin. Signs are counted likewise. A percentage is null where the mean size is within the margin. Agreement between methods doesn't show that they're right.", "quantities": [{"quantity": "the segregation energy from a deep layer to the lowest site in the outermost layer of the atoms that it replaces, with any cover left in place, in eV", "methods_and_checks": ["Plane-wave PAW DFT on slabs in the DFT code, with no zero-point terms. The structures were relaxed with r²SCAN+rVV10, and any other method is a single point on those. This sort of step missed our check against measurements. Against 6 measured segregation enthalpies on Si(001) and Ge(001), r²SCAN+rVV10 was off by 0.29 eV on average (53% of their mean size), and too low in 4. On the same structures the error was 0.30 eV (53%) in HSE06-D3(BJ), 0.26 eV (47%) in rev-vdW-DF2, 0.28 eV (51%) in RPBE. Of 9 differences over 0.3 eV between those cases, r²SCAN+rVV10 had the right sign in 8, and was off by 0.39 eV (72%) on average. The references are all one laboratory's, from growth that may not have reached equilibrium, and no compound was checked. RPBE has no dispersion term, so can put a state that dispersion binds, as it does a large adsorbed molecule, far too high. The methods' agreement is therefore also counted without it. "], "members": [{"member": "(0001)-2×2 with metal adatoms", "r²SCAN+rVV10": -0.92, "HSE06-D3(BJ)": -0.93, "rev-vdW-DF2": -1.01, "RPBE": -1.09}, {"member": "(10-10)", "r²SCAN+rVV10": -0.16, "HSE06-D3(BJ)": -0.11, "rev-vdW-DF2": -0.19, "RPBE": -0.2, "ωB97M-V": -0.09}], "agreement": {"margin": 0.03, "all methods but RPBE": {"on_each_member's_sign": {"agree": 2, "disagree": 0}, "on_each_pair's_order": {"agree": 1, "disagree": 0}}, "all methods": {"on_each_member's_sign": {"agree": 2, "disagree": 0}, "on_each_pair's_order": {"agree": 1, "disagree": 0}}, "HSE06-D3(BJ) against r²SCAN+rVV10": {"on_each_member's_sign": {"agree": 2, "disagree": 0}, "on_each_pair's_order": {"agree": 1, "disagree": 0}, "mean_difference": 0.02, "mean_absolute_difference_as_percent_of_the_mean_size": 5.6, "mean_absolute_difference_in_changes_between_members_as_percent_of_their_mean_size": 7.9}, "rev-vdW-DF2 against r²SCAN+rVV10": {"on_each_member's_sign": {"agree": 2, "disagree": 0}, "on_each_pair's_order": {"agree": 1, "disagree": 0}, "mean_difference": -0.06, "mean_absolute_difference_as_percent_of_the_mean_size": 11.1, "mean_absolute_difference_in_changes_between_members_as_percent_of_their_mean_size": 7.9}, "RPBE against r²SCAN+rVV10": {"on_each_member's_sign": {"agree": 2, "disagree": 0}, "on_each_pair's_order": {"agree": 1, "disagree": 0}, "mean_difference": -0.105, "mean_absolute_difference_as_percent_of_the_mean_size": 19.4, "mean_absolute_difference_in_changes_between_members_as_percent_of_their_mean_size": 17.1}}}, {"quantity": "the segregation energy from a deep layer to the lowest site in the second outermost layer of the atoms that it replaces, with any cover left in place, in eV", "methods_and_checks": ["Plane-wave PAW DFT on slabs in the DFT code, with no zero-point terms. The structures were relaxed with r²SCAN+rVV10, and any other method is a single point on those. This sort of step missed our check against measurements. Against 6 measured segregation enthalpies on Si(001) and Ge(001), r²SCAN+rVV10 was off by 0.29 eV on average (53% of their mean size), and too low in 4. On the same structures the error was 0.30 eV (53%) in HSE06-D3(BJ), 0.26 eV (47%) in rev-vdW-DF2, 0.28 eV (51%) in RPBE. Of 9 differences over 0.3 eV between those cases, r²SCAN+rVV10 had the right sign in 8, and was off by 0.39 eV (72%) on average. The references are all one laboratory's, from growth that may not have reached equilibrium, and no compound was checked. RPBE has no dispersion term, so can put a state that dispersion binds, as it does a large adsorbed molecule, far too high. The methods' agreement is therefore also counted without it. "], "members": [{"member": "(0001)-2×2 with metal adatoms", "r²SCAN+rVV10": -0.7, "HSE06-D3(BJ)": -0.68, "rev-vdW-DF2": -0.7, "RPBE": -0.71}, {"member": "(10-10)", "r²SCAN+rVV10": 0.0, "HSE06-D3(BJ)": 0.02, "rev-vdW-DF2": 0.01, "RPBE": -0.02, "ωB97M-V": 0.02}], "agreement": {"margin": 0.03, "all methods but RPBE": {"on_each_member's_sign": {"agree": 1, "disagree": 0, "too_close_to_tell": 1}, "on_each_pair's_order": {"agree": 1, "disagree": 0}}, "all methods": {"on_each_member's_sign": {"agree": 1, "disagree": 0, "too_close_to_tell": 1}, "on_each_pair's_order": {"agree": 1, "disagree": 0}}, "HSE06-D3(BJ) against r²SCAN+rVV10": {"on_each_member's_sign": {"agree": 1, "disagree": 0, "too_close_to_tell": 1}, "on_each_pair's_order": {"agree": 1, "disagree": 0}, "mean_difference": 0.02, "mean_absolute_difference_as_percent_of_the_mean_size": 5.7, "mean_absolute_difference_in_changes_between_members_as_percent_of_their_mean_size": 0.0}, "rev-vdW-DF2 against r²SCAN+rVV10": {"on_each_member's_sign": {"agree": 1, "disagree": 0, "too_close_to_tell": 1}, "on_each_pair's_order": {"agree": 1, "disagree": 0}, "mean_difference": 0.005, "mean_absolute_difference_as_percent_of_the_mean_size": 1.4, "mean_absolute_difference_in_changes_between_members_as_percent_of_their_mean_size": 1.4}, "RPBE against r²SCAN+rVV10": {"on_each_member's_sign": {"agree": 1, "disagree": 0, "too_close_to_tell": 1}, "on_each_pair's_order": {"agree": 1, "disagree": 0}, "mean_difference": -0.015, "mean_absolute_difference_as_percent_of_the_mean_size": 4.3, "mean_absolute_difference_in_changes_between_members_as_percent_of_their_mean_size": 1.4}}}]}